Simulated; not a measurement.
{"formula": "Ba2Mg2MnF10", "space_group": "C2/m", "property": "band gap and magnetic moments under pressure", "method": {"name": "r²SCAN+U (U = 1.7 eV on Mn), from cells of slightly less and more volume with the shape and atoms relaxed, at 0 K", "program": "dft", "known_error": "In our tests of r²SCAN on nine mostly stiff crystals without moments, the gap's dE/d ln V was on average 1.0 eV from the measured one and its dE/dP 7 meV per GPa, though a soft crystal's error per GPa can be many times that, and those tests say nothing of a magnet's slopes."}, "notes": ["The remaining notes are on the crystal's structure and ground state.", "In our tests on five chlorides and bromides, the gap in r²SCAN with a U was up to 1.5 eV too narrow. We have tested no fluoride, whose gap may be several eV too narrow.", "r²SCAN+U can choose the wrong magnetic order, or give one to a crystal that really has none."], "caution": "The crystal's structure or ground state is in some doubt; see the notes after the results.", "structure": {"cell": {"a": 18.447, "b": 5.895, "c": 8.14, "beta": 111.19}, "sites": [["Ba", "4i", 0.1176, 0, 0.7242], ["Ba", "4i", 0.2141, 0, 0.3006], ["Mg", "4g", 0, 0.2442, 0], ["Mg", "4i", 0.3235, 0, 0.9909], ["Mn", "4i", 0.4245, 0, 0.556], ["F", "4e", 0.25, 0.25, 0], ["F", "4h", 0, 0.2617, 0.5], ["F", "4i", 0.0208, 0, 0.1757], ["F", "4i", 0.2692, 0, 0.7398], ["F", "4i", 0.363, 0, 0.2513], ["F", "4i", 0.4772, 0, 0.8289], ["F", "8j", 0.1091, 0.245, 0.0154], ["F", "8j", 0.1574, 0.2512, 0.4871]], "relaxed_in": "r²SCAN+U (U = 1.7 eV on Mn)", "starting_structure": "a calculated one from the Materials Project"}, "values": {"gap_slope_with_pressure_meV_per_GPa": 34.8, "gap_slope_with_log_volume_eV": -2.44, "least_direct_gap_slope_with_log_volume_eV": -2.38, "log_moment_slope_with_log_volume": 0.0, "hydrostatic_bulk_modulus_GPa": 70.2}, "ground_state": {"method": "r²SCAN+U", "program": "dft", "energy_above_hull_meV_per_atom": 0, "band_gap_eV": 4.65, "magnetic_order": "ferromagnetic", "kind_of_order_is_decided_in_this_method": false}, "notes_on_the_results": {"notes": ["With 2% less and more volume (steps of 0.02 in ln V), and the shape and atoms relaxed, in the same magnetic order, the pressure changes by +1.47 and −1.34 GPa, which is a bulk modulus of 70.2 GPa. Each 1% of volume changes a by 0.20%, b by 0.24% and c by 0.60%, and the angles too.", "The r²SCAN+U gap changes by +50 meV when squeezed and by −48 meV when stretched, so dE/d ln V is −2.44 eV and dE/dP is 34.8 meV per GPa.", "The least direct gap changes by +48 meV when squeezed and by −47 meV when stretched, so its dE/d ln V is −2.38 eV and its dE/dP is 33.9 meV per GPa.", "The integral of the spin density's size, which is 0.33 μB per atom, changes by 0.00% when squeezed and by 0.00% when stretched, so d ln m/d ln V is 0.00. The net moment doesn't change.", "The remaining notes are on the crystal's structure and ground state.", "The magnetic order is undecided, since the lowest states are too close to rank with confidence.", "The gap depends on the order: in r²SCAN+U and on the same k-points, another state, with opposed spins and no net moment, has a gap that is 0.21 eV wider."]}, "run_times": {"this_property": ["r²SCAN+U relaxation in a fixed cell, 7 runs (30 atoms, 120 k-points, spin-polarised): from 46 s (2 steps) to 88 s (5 steps) on 16 vCPUs (AMD EPYC), summing to 8.0 min.", "r²SCAN+U single point with band energies, 3 runs (30 atoms, 120 k-points, bands at 31 k-points, spin-polarised): 37 to 47 s each on 16 vCPUs (AMD EPYC), summing to 2.0 min.", "Together these used 2.7 vCPU-hours."]}}